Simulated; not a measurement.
{"formula": "La12InSi5", "space_group": "Immm", "property": "relaxed structure and formation energy", "method": {"name": "r²SCAN", "program": "dft", "known_error": "On alloys and other crystals with few anions or none in our tests, it missed measured formation enthalpies by 0.05 eV per atom and volumes by 1.5% on average. Its competing phases and elements may have used any of our builds. Put on one zero, their energies agreed within 0.13 meV per atom in nine of ten, but about one magnetic run in fifty ended in another state."}, "notes": ["A learned potential took the relaxation's first steps, and DFT finished it. No distortion of lower symmetry was looked for, except any that an order of spins or orbitals brings, so the crystal may be unstable against one.", "The hull is built from a list of measured and predicted phases of these elements, in the same method. Most of those were relaxed by a learned potential and then loosely by DFT, which in a few left the potential's cell as it was.", "The states at the Fermi level are averaged over about 0.1 eV.", "A label such as La1 counts that element's sites, in the structure's order.", "The formation energy is relative to double hcp La, tetragonal In and diamond Si.", "Our list of phases has no other structure of this formula, so none was compared."], "caution": "Some of these results are doubtful; see the notes after them.", "structure": {"cell": {"a": 9.941, "b": 10.284, "c": 10.861}, "sites": [["La", "8l", 0, 0.1991, 0.2696], ["La", "8m", 0.2928, 0, 0.1813], ["La", "8n", 0.2342, 0.3201, 0], ["In", "2a", 0, 0, 0], ["Si", "2c", 0.5, 0.5, 0], ["Si", "4h", 0, 0.3815, 0.5], ["Si", "4j", 0.5, 0, 0.39]], "relaxed_in": "r²SCAN", "before_relaxation": {"source": "a calculated one from the Alexandria database", "space_group": "Immm", "cell": {"a": 9.944, "b": 10.231, "c": 10.783}, "sites": [["La", "8l", 0, 0.1995, 0.2684], ["La", "8m", 0.2934, 0, 0.1809], ["La", "8n", 0.233, 0.3203, 0], ["In", "2a", 0, 0, 0], ["Si", "2c", 0.5, 0.5, 0], ["Si", "4h", 0, 0.3797, 0.5], ["Si", "4j", 0.5, 0, 0.389]]}}, "values": {"formation_energy_eV_per_atom": -0.567, "energy_above_hull_meV_per_atom": 22, "cohesive_energy_eV_per_atom": 4.62, "band_gap_eV": 0.0, "states_at_fermi_level_per_eV_per_atom": 0.81, "unenhanced_sommerfeld_coefficient_mJ_per_K2_per_mol_of_atoms": 1.92, "density_g_per_cm3": 5.75, "volume_Å3_per_atom": 30.84, "magnetic_order": "ferromagnetic", "kind_of_order_is_decided_in_this_method": false, "net_moment_μB_per_formula_unit": 1.37, "dimensions_of_bonding": 3, "is_polar": false, "nearest_neighbours_Å": {"Si–Si": 2.39, "La–Si": 3.06, "La–In": 3.51}, "neighbours": {"La1": "3 Si (1 at 3.13, 1 at 3.23 and 1 at 3.55 Å), 1 In at 3.57 Å and 8 La at 3.64 to 3.94 Å", "La2": "3 Si (1 at 3.06 and 2 at 3.10 Å), 1 In at 3.51 Å and 9 La at 3.69 to 3.94 Å", "La3": "4 Si (2 at 3.20, 1 at 3.23 and 1 at 3.36 Å), 9 La at 3.64 to 3.94 Å and 1 In at 4.03 Å", "In": "12 La (4 at 3.51, 4 at 3.57 and 4 at 4.03 Å) [icosahedron]", "Si1": "8 La at 3.23 Å [cube]", "Si2 and Si3": "1 Si at 2.39 to 2.44 Å and 8 La at 3.06 to 3.55 Å"}, "lowest_mixture_of_other_formulas": [{"formula": "La5Si3", "space_group": "I4/mcm", "share_of_atoms": 0.741, "formation_energy_eV_per_atom": -0.676, "structure_is_from": "the Materials Project"}, {"formula": "La3In", "space_group": "P6_3/mmc", "share_of_atoms": 0.222, "formation_energy_eV_per_atom": -0.392, "structure_is_by_analogy": true}, {"formula": "La", "share_of_atoms": 0.037}], "energy_above_that_mixture_meV_per_atom": 22}, "notes_on_the_results": {"notes": ["The La₃In in the mixture lies 6 meV per atom below a measured form, which is in space group Pm-3m (COD 1538828).", "The magnetic order is undecided, since the lowest states are too close to rank with confidence. DFT often gives a metal weak moments that the real one lacks, so this one's may not be real."]}, "run_times": {"relaxation_and_ground_state": ["The learned potential PET-MAD, first guess at the structure, which DFT may not use (18 atoms): 13 s on 4 vCPUs (AMD EPYC).", "r²SCAN single point, 2 runs (18 atoms): 22 s (72 k-points, light settings) and 43 s (16 k-points, spin-polarised) on 4 vCPUs (AMD EPYC).", "r²SCAN single point, 10 runs (18 atoms): from 19 s (192 k-points) to 80 s (192 k-points, spin-polarised) on 16 vCPUs, summing to 5.9 min.", "r²SCAN relaxation, 2 runs (18 atoms, 72 k-points): 16 s (4 steps) and 80 s (spin-polarised, 6 steps) on 16 vCPUs (AMD EPYC).", "r²SCAN single point with band energies (18 atoms, 192 k-points, bands at 90 k-points, spin-polarised): 2.8 min on 16 vCPUs (AMD EPYC).", "Together these used 2.8 vCPU-hours."]}}